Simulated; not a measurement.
{"formula": "MgV6O5F19", "space_group": "P1", "property": "magnetic ground state among collinear orders", "method": {"name": "r²SCAN+U+rVV10 (U = 1 eV on V)", "program": "dft", "known_error": "On oxides and halides with a U in our tests, it told rightly whether a magnet has a net moment or is an antiferromagnet in 158 of 184, missed measured ordered moments by 0.3 μB on average, and gave an order to 10 of 11 that really have none. Its competing phases and elements may have used any of our builds. Put on one zero, their energies agreed within 0.13 meV per atom in nine of ten, but about one magnetic run in fifty ended in another state."}, "notes": ["The moments are spins alone, and a site's is that within a sphere whose radius is about 0.4 of its atom's shortest bond.", "A label such as V1 counts that element's sites, in the structure's order.", "In our tests on five chlorides and bromides, the gap in r²SCAN with a U was up to 1.5 eV too narrow. We have tested no fluoride, whose gap may be several eV too narrow.", "A U can give moments to a compound with one d electron that really has none, as it does the metal SrVO₃, and VO₂, whose ions really pair."], "caution": "Some of these results are doubtful; see the notes after them.", "values": {"magnetic_order": "antiferromagnetic", "kind_of_order_is_decided_in_this_method": true, "net_moment_μB_per_formula_unit": 0.0, "site_moments_μB": {"V1": [0.73, -0.73], "V4": [0.04, -0.04], "V5": [0.69, -0.69], "V6": [0.69, -0.69], "O5": [0.04, -0.04], "F6": [0.04, -0.04], "F9": [0.04, -0.04], "F12": [0.04, -0.04], "F15": [0.04, -0.04]}, "list_of_orders": [{"order": "the ground state's order (spins opposed in all of the V1–V5 pairs at 4.91 Å, all of the V1–V6 pairs at 4.94 Å, none of the V1–V5 pairs at 4.99 Å and all of the V5–V6 pairs at 5.32 Å)", "energy_meV_per_magnetic_atom": -6.9}, {"order": "spins opposed in all of the V1–V5 pairs at 4.91 Å, none of the V1–V6 pairs at 4.94 Å, none of the V1–V5 pairs at 4.99 Å and all of the V5–V6 pairs at 5.32 Å", "energy_meV_per_magnetic_atom": -6.9}, {"order": "spins opposed in none of the V1–V5 pairs at 4.91 Å, none of the V1–V6 pairs at 4.94 Å, all of the V1–V5 pairs at 4.99 Å and all of the V5–V6 pairs at 5.32 Å", "energy_meV_per_magnetic_atom": -6.9}, {"order": "parallel spins", "energy_meV_per_magnetic_atom": 0}]}, "structure": {"cell": {"a": 5.367, "b": 5.298, "c": 13.321, "alpha": 78.28, "beta": 90.05, "gamma": 89.66}, "sites": [["Mg", "1a", 0.0123, 0.0062, -0.0171], ["V", "1a", 0.2468, 0.4666, 0.4823], ["V", "1a", 0.3241, 0.1655, 0.1629], ["V", "1a", 0.324, 0.8523, 0.802], ["V", "1a", 0.7289, 0.9395, 0.4804], ["V", "1a", 0.757, 0.6445, 0.1639], ["V", "1a", 0.7567, 0.371, 0.801], ["O", "1a", 0.5429, 0.9505, 0.158], ["O", "1a", 0.4784, 0.5762, 0.799], ["O", "1a", 0.4804, 0.4385, 0.1659], ["O", "1a", 0.5432, 0.065, 0.8044], ["O", "1a", 0.5568, 0.6986, 0.474], ["F", "1a", 0.0375, 0.7836, 0.475], ["F", "1a", -0.031, 0.3715, 0.1558], ["F", "1a", 0.0492, 0.1303, 0.8296], ["F", "1a", 0.2269, 0.0716, 0.2886], ["F", "1a", 0.2582, 0.7756, 0.942], ["F", "1a", 0.28, 0.4638, 0.6118], ["F", "1a", 0.252, 0.2416, 0.0234], ["F", "1a", 0.2197, 0.9409, 0.6769], ["F", "1a", 0.273, 0.5464, 0.3503], ["F", "1a", 0.4486, 0.1707, 0.4898], ["F", "1a", 0.7413, 0.1022, 0.3533], ["F", "1a", 0.7999, 0.3886, 0.6727], ["F", "1a", 0.7572, 0.7387, 0.0214], ["F", "1a", 0.7524, 0.2704, 0.9436], ["F", "1a", 0.7996, 0.6324, 0.292], ["F", "1a", 0.7484, 0.9209, 0.6117], ["F", "1a", 0.9634, 0.2803, 0.4883], ["F", "1a", 0.966, 0.6403, 0.8121], ["F", "1a", 1.0485, 0.883, 0.1358]], "relaxed_in": "r²SCAN+U+rVV10 (U = 1 eV on V)", "starting_structure": "a calculated one from the Materials Project"}, "ground_state": {"method": "r²SCAN+U+rVV10", "program": "dft", "energy_above_hull_meV_per_atom": 39}, "notes_on_the_results": {"notes": ["By their coarse meshes of k-points, the list's energies can be several meV off.", "The crystal's relaxation moved far from the starting structure.", "Spins are opposed in all of the V1–V5 pairs at 4.91 Å and in all of the V1–V6 pairs at 4.93 Å. The spins form (−1 1 1) layers 1.1 to 1.4 Å apart, three up and three down.", "This is the lowest state found from 39 collinear starts. The list's distances and energies, per magnetic atom, are from rougher runs with fewer k-points, on the structure relaxed from parallel spins. With the two compared states relaxed and with the full k-points, this state lies 7.5 meV per magnetic atom below parallel spins. The list leaves out further states, from −6.9 up. The atoms that count as magnetic here are half of the V.", "The electrons with a U may settle in several states, and this is the lowest that a search found in this cell."]}}